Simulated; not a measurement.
{"material": "amorphous SiO₂/largely crystalline HfO₂ with an oxide layer of 50% Ba and 50% Yb", "family": "dipole layers between amorphous silica and largely crystalline hafnia", "design": {"dopant": "Ba", "codopant": "Yb", "share": 50}, "added_cations_1e14_per_cm2": {"Ba": 3.63, "Yb": 3.63}, "method": "Learned potentials made this structure. NEP89 quenched the two films, and PET-MAD relaxed them, and then, with every mass set to 25 u, melted the middle of the stack at 5000 K, held it at 3200 K for 4.5 ps, cooled it to 1400 K in 9 ps and then to 100 K, and relaxed it. r²SCAN in VASP at 420 eV (PAW, Γ point, dipole correction) then relaxed it for up to 12 steps, towards 0.12 eV/Å. Atoms tagged 0 stayed where the potentials put them, and those tagged 2 moved as one body. A threshold shift is the vacuum step of a blank, which is the same stack with a layer of HfO₂, less this stack's. The learned potential is poor for open 4f shells, so it melted Lu in place of Yb, and only the DFT relaxation tells the two apart. There Yb is trivalent, with its 4f electrons held in the core, so their levels are left out of the gap. Our DFT code has no PAW file of Eu, Gd or Yb with 4f in the core, so VASP calculated these cells. The undoped ones are our DFT code's.", "check_against_measurements": "This method missed its check: for six elements, differences between mean shifts were 0.32 V off, where 0.25 was allowed and predicting no change gives 0.44. That supports a large change's direction, and not its size. The other quantities are unchecked. No measured shift was compared for Ba. No measured shift was compared for Yb.", "limits": "There is no silicon channel, gate metal or fixed charge, and the layer was put at the interface by hand. The potentials have no explicit long-range electrostatics. PET-MAD's energies favour large dipoles more than r²SCAN's do, so it probably exaggerates differences between layers. The slab's free faces can set its gap. The melt's height is fixed by an assumed volume for each oxide, which the added thickness mostly repeats.", "note": "This is one small glass. Its step scatters from glass to glass by 0.6 to 1.2 V, depending on the layer, so only the mean of many is a prediction. A state's shares are of its weight inside VASP's PAW spheres, and another division would give other shares.", "zero_of_the_shifts": "The blank only adds HfO₂ to HfO₂, which should shift nothing, yet its vacuum step lies 0.26 ± 0.05 V from that of the stack with no layer, for an unknown cause. So the zero of these shifts is unsure by about that much, and those from the blank were mostly more negative than the measured ones.", "threshold_shift_of_all_cells_V": {"mean": -0.922, "standard_error": 0.08, "cells": 127, "mean_from_the_stack_with_no_layer": -0.654}, "r2SCAN": {"vacuum_step_hafnia_less_silica_eV": -1.632, "slab_gap_eV": 4.009, "highest_filled_state_shares": {"O": 0.95, "Si": 0.01, "Hf": 0.0, "Yb": 0.0, "Ba": 0.03}, "lowest_empty_state_shares": {"O": 0.15, "Si": 0.0, "Hf": 0.85, "Yb": 0.0, "Ba": 0.0}, "threshold_shift_V": 0.014, "largest_force_left_eV_per_angstrom": 0.176, "dopants": {"Ba": {"effective_coordination_number": 5.55, "oxygen_bond_angstrom": 2.691, "share_of_its_oxygens_on_Si": 0.52, "share_of_its_oxygens_on_Hf": 0.43}, "Yb": {"effective_coordination_number": 4.76, "oxygen_bond_angstrom": 2.152, "share_of_its_oxygens_on_Si": 0.41, "share_of_its_oxygens_on_Hf": 0.53}}, "Si_O_Si_bridges": 42, "oxygens_on_one_Si": 12, "O_O_bonds": 0}, "structure_from_the_learned_potentials": {"cell_angstrom": [10.5, 10.5, 29.0], "elements": "O O O O Si O Si O O O O O Si O O Si Si Si O Si Si O O O Si O Si O O Si O O O Si O O O O O Si Si O O Si O O O O O Si Si O O O O O O Si Si O Si O O O Si Si O O Si O O Si O O Hf Hf O O O O O O O O O Hf Hf O Hf O Hf Hf Hf Hf O O Hf O Hf O O O O O O O O Hf Hf O Hf Hf Hf O O O Hf O O O O O O Hf O Hf O O O O O O Hf Hf O O O Hf O O O O Hf Hf Yb O O Yb O Yb O Ba Ba Ba O Ba O O O O Yb O", "tags": "101100001101111010111001000011101101111100010001011101000000111001010010112112121122211212111222212212111212222211222221211211111212212111122212111111111111111111", "positions_angstrom": [[5.014, 5.968, 10.142], [8.443, 6.073, 7.604], [6.818, 6.381, 11.991], [7.092, 1.121, 11.505], [9.724, 2.888, 8.086], [2.887, 0.908, 7.79], [4.263, 3.494, 6.758], [10.034, 6.24, 5.594], [0.75, 9.173, 9.895], [3.844, 3.277, 15.274], [4.219, 4.968, 6.091], [10.101, 6.392, 10.094], [3.23, 1.826, 9.081], [7.625, 8.988, 12.059], [0.616, 4.11, 10.988], [7.697, 0.242, 5.616], [0.417, 2.521, 10.595], [8.454, 5.959, 5.971], [5.187, 9.71, 11.714], [1.258, 5.42, 13.846], [3.854, 4.891, 15.272], [3.634, 6.554, 7.953], [2.22, 6.694, 5.789], [0.468, 6.081, 15.055], [1.938, 1.7, 6.704], [7.77, 4.581, 5.381], [6.352, 8.117, 5.875], [4.83, 7.526, 5.731], [7.811, 2.946, 13.318], [6.688, 10.067, 11.224], [6.314, 3.812, 11.196], [3.028, 2.708, 6.002], [8.888, 8.75, 8.728], [9.07, 5.639, 9.038], [8.655, 2.882, 6.898], [9.712, 2.098, 9.532], [6.053, 7.844, 13.993], [3.352, 5.649, 16.603], [1.957, 2.229, 10.028], [6.682, 2.559, 12.192], [7.491, 9.409, 8.258], [9.236, 10.458, 5.172], [0.541, 7.594, 7.689], [3.777, 9.776, 10.845], [6.641, 9.567, 5.143], [3.904, 3.24, 8.35], [10.012, 4.357, 8.72], [6.751, 9.843, 9.627], [6.643, 8.289, 7.458], [3.689, 6.777, 9.562], [6.412, 5.394, 10.784], [2.681, 9.877, 12.011], [7.672, 0.173, 7.25], [3.756, 8.373, 9.971], [0.144, 10.117, 7.457], [0.609, 8.67, 5.288], [5.844, 3.1, 6.587], [0.024, 8.908, 8.537], [0.727, 7.261, 6.089], [7.322, 1.73, 5.063], [0.899, 5.704, 10.855], [0.979, 6.245, 12.414], [2.33, 6.088, 10.179], [1.306, 0.767, 5.532], [0.179, 10.134, 5.826], [7.259, 7.6, 12.975], [0.671, 2.4, 7.505], [7.681, 5.382, 9.8], [3.73, 6.478, 6.355], [7.495, 7.1, 5.329], [4.006, 0.738, 10.044], [7.357, 3.101, 5.97], [5.257, 10.394, 18.174], [9.006, 1.989, 15.947], [7.437, 7.211, 23.509], [3.773, 5.678, 18.562], [7.459, 5.688, 19.578], [8.584, 1.962, 23.936], [0.152, 0.617, 17.973], [8.911, 3.713, 22.124], [2.112, 5.18, 19.54], [2.746, 9.61, 16.362], [3.334, 5.458, 23.934], [0.937, 3.709, 21.931], [0.898, 8.961, 23.889], [6.377, 0.025, 19.841], [0.889, 3.607, 19.846], [8.586, 8.96, 23.937], [6.205, 3.832, 19.721], [6.185, 3.714, 21.924], [0.831, 7.122, 19.61], [6.663, 10.158, 16.67], [3.801, 8.929, 17.912], [7.437, 3.712, 23.51], [3.34, 8.965, 23.933], [6.144, 8.963, 23.878], [4.776, 8.964, 22.403], [2.148, 2.16, 19.618], [10.028, 8.962, 22.414], [3.339, 1.962, 23.933], [8.15, 5.828, 16.564], [3.656, 3.712, 22.116], [7.786, 3.419, 18.534], [10.136, 5.474, 20.225], [4.994, 8.952, 20.292], [3.66, 7.212, 22.124], [10.334, 3.718, 18.095], [4.776, 1.964, 22.403], [7.44, 0.21, 23.51], [0.895, 1.963, 23.891], [10.028, 1.963, 22.416], [2.19, 3.71, 23.514], [9.118, 1.969, 17.875], [6.007, 1.199, 15.734], [8.909, 7.215, 22.118], [6.139, 5.462, 23.881], [2.19, 7.212, 23.514], [6.186, 7.21, 21.922], [0.938, 7.214, 21.93], [5.264, 7.143, 18.153], [3.659, 0.214, 22.117], [4.908, 4.002, 18.237], [7.665, 0.606, 18.276], [2.194, 0.211, 23.515], [7.542, 8.873, 19.758], [6.361, 7.353, 19.887], [2.678, 10.174, 18.991], [10.093, 1.95, 20.267], [5.53, 1.959, 20.181], [0.892, 5.466, 23.882], [2.616, 7.476, 18.716], [8.582, 5.464, 23.933], [4.773, 5.461, 22.405], [9.509, 7.315, 15.652], [6.144, 1.964, 23.877], [0.966, 1.088, 14.499], [2.918, 5.553, 14.056], [8.962, 5.265, 18.311], [10.207, 6.907, 17.934], [8.912, 0.212, 22.124], [0.938, 0.211, 21.934], [6.187, 0.211, 21.924], [1.05, 0.342, 19.783], [10.024, 5.465, 22.409], [6.156, 3.063, 14.895], [0.19, 8.949, 20.192], [5.184, 8.81, 16.249], [6.343, 7.0, 16.011], [5.452, 5.212, 15.076], [0.825, 10.35, 16.087], [0.107, 1.717, 11.947], [3.654, 1.876, 17.542], [3.597, 8.455, 14.111], [0.028, 9.393, 12.195], [0.895, 3.87, 13.758], [2.789, 2.07, 12.984], [8.576, 7.217, 13.828], [0.079, 8.814, 15.028], [5.351, 2.383, 13.088], [4.972, 5.525, 20.311], [9.916, 2.435, 13.986], [7.907, 8.584, 16.276]]}, "structure_after_r2SCAN": {"cell_angstrom": [10.5, 10.5, 29.0], "elements": "O O O O Si O Si O O O O O Si O O Si Si Si O Si Si O O O Si O Si O O Si O O O Si O O O O O Si Si O O Si O O O O O Si Si O O O O O O Si Si O Si O O O Si Si O O Si O O Si O O Hf Hf O O O O O O O O O Hf Hf O Hf O Hf Hf Hf Hf O O Hf O Hf O O O O O O O O Hf Hf O Hf Hf Hf O O O Hf O O O O O O Hf O Hf O O O O O O Hf Hf O O O Hf O O O O Hf Hf Yb O O Yb O Yb O Ba Ba Ba O Ba O O O O Yb O", "tags": "101100001101111010111001000011101101111100010001011101000000111001010010112112121122211212111222212212111212222211222221211211111212212111122212111111111111111111", "positions_angstrom": [[5.047, 6.062, 10.142], [8.443, 6.073, 7.604], [6.847, 6.42, 12.018], [7.085, 1.178, 11.472], [9.724, 2.888, 8.086], [2.887, 0.908, 7.79], [4.263, 3.494, 6.758], [10.034, 6.24, 5.594], [0.744, 9.193, 9.894], [3.873, 3.529, 15.146], [4.219, 4.968, 6.091], [10.132, 6.435, 10.041], [3.227, 1.848, 9.07], [7.633, 9.047, 12.007], [0.672, 4.188, 10.983], [7.697, 0.242, 5.616], [0.427, 2.602, 10.585], [8.454, 5.959, 5.971], [5.182, 9.761, 11.684], [1.246, 5.692, 13.828], [3.815, 5.144, 15.241], [3.634, 6.554, 7.953], [2.22, 6.694, 5.789], [0.527, 6.497, 14.995], [1.938, 1.7, 6.704], [7.77, 4.581, 5.381], [6.352, 8.117, 5.875], [4.83, 7.526, 5.731], [7.803, 3.078, 13.241], [6.68, 10.121, 11.193], [6.295, 3.872, 11.138], [3.028, 2.708, 6.002], [8.886, 8.746, 8.718], [9.087, 5.659, 9.031], [8.655, 2.882, 6.898], [9.717, 2.124, 9.548], [6.019, 8.005, 13.917], [3.192, 5.773, 16.591], [1.952, 2.255, 10.013], [6.675, 2.624, 12.136], [7.491, 9.409, 8.258], [9.236, 10.458, 5.172], [0.541, 7.594, 7.689], [3.775, 9.84, 10.81], [6.641, 9.567, 5.143], [3.904, 3.24, 8.35], [10.012, 4.357, 8.72], [6.746, 9.886, 9.602], [6.643, 8.289, 7.458], [3.711, 6.833, 9.552], [6.431, 5.463, 10.782], [2.67, 9.989, 11.962], [7.672, 0.173, 7.25], [3.759, 8.434, 9.938], [0.144, 10.117, 7.457], [0.609, 8.67, 5.288], [5.844, 3.1, 6.587], [0.024, 8.908, 8.537], [0.727, 7.261, 6.089], [7.322, 1.73, 5.063], [0.924, 5.793, 10.832], [0.962, 6.413, 12.356], [2.374, 6.136, 10.187], [1.306, 0.767, 5.532], [0.179, 10.134, 5.826], [7.252, 7.694, 12.951], [0.671, 2.4, 7.505], [7.714, 5.437, 9.821], [3.73, 6.478, 6.355], [7.495, 7.1, 5.329], [4.038, 0.79, 10.017], [7.357, 3.101, 5.97], [5.256, 10.75, 18.092], [9.038, 2.276, 15.919], [7.448, 7.615, 23.402], [3.739, 6.046, 18.488], [7.429, 6.088, 19.504], [8.596, 2.365, 23.829], [0.113, 0.976, 17.939], [8.922, 4.117, 22.016], [2.103, 5.594, 19.515], [2.73, 9.833, 16.227], [3.346, 5.862, 23.827], [0.948, 4.112, 21.824], [0.909, 9.365, 23.782], [6.36, 0.413, 19.75], [0.893, 4.01, 19.754], [8.597, 9.363, 23.83], [6.203, 4.234, 19.64], [6.197, 4.117, 21.817], [0.844, 7.512, 19.521], [6.703, 10.517, 16.636], [3.803, 9.295, 17.787], [7.448, 4.115, 23.403], [3.352, 9.369, 23.826], [6.156, 9.367, 23.771], [4.788, 9.367, 22.296], [2.134, 2.56, 19.5], [10.04, 9.366, 22.307], [3.351, 2.366, 23.825], [8.15, 6.195, 16.553], [3.667, 4.115, 22.008], [7.803, 3.806, 18.507], [10.128, 5.873, 20.136], [4.981, 9.341, 20.206], [3.672, 7.616, 22.016], [10.32, 4.104, 18.027], [4.787, 2.367, 22.296], [7.451, 0.614, 23.403], [0.907, 2.367, 23.784], [10.039, 2.366, 22.308], [2.201, 4.114, 23.406], [9.124, 2.346, 17.839], [6.065, 1.594, 15.76], [8.92, 7.618, 22.011], [6.151, 5.866, 23.774], [2.201, 7.615, 23.407], [6.198, 7.614, 21.815], [0.95, 7.618, 21.822], [5.209, 7.494, 18.043], [3.671, 0.618, 22.009], [4.917, 4.393, 18.179], [7.658, 1.009, 18.241], [2.206, 0.615, 23.408], [7.496, 9.245, 19.621], [6.311, 7.738, 19.784], [2.651, 10.565, 18.812], [10.109, 2.353, 20.184], [5.522, 2.352, 20.089], [0.904, 5.87, 23.775], [2.612, 7.852, 18.608], [8.594, 5.868, 23.826], [4.785, 5.865, 22.298], [9.52, 7.634, 15.65], [6.155, 2.368, 23.77], [1.055, 1.404, 14.52], [2.913, 5.804, 14.005], [8.952, 5.638, 18.284], [10.215, 7.281, 17.857], [8.924, 0.615, 22.017], [0.95, 0.614, 21.827], [6.199, 0.615, 21.817], [1.068, 0.737, 19.689], [10.035, 5.869, 22.302], [6.133, 3.369, 14.786], [0.216, 9.341, 20.104], [5.234, 9.194, 16.166], [6.358, 7.344, 15.959], [5.407, 5.518, 15.127], [0.819, 10.662, 16.082], [0.115, 1.847, 11.967], [3.704, 2.256, 17.482], [3.598, 8.694, 14.036], [0.027, 9.527, 12.19], [0.837, 4.152, 13.815], [2.783, 2.309, 12.917], [8.54, 7.374, 13.873], [-0.033, 9.196, 14.991], [5.35, 2.463, 13.043], [4.951, 5.927, 20.223], [9.932, 2.642, 13.955], [7.915, 8.938, 16.213]]}, "run_times": ["melt and quench of 2 cells with the learned potential PET-MAD, 64 runs (162 atoms): 2,030 to 5,521 s each on 4 vCPUs (AMD EPYC, Intel Xeon).", "r²SCAN relaxation in VASP, 128 runs (162 atoms): 865 to 6,816 s each on 16 vCPUs (AMD EPYC, Intel Xeon).", "HSE06 single point in VASP, 4 runs (162 atoms): 1,138 to 2,024 s each on 16 vCPUs (AMD EPYC, Intel Xeon)."]}